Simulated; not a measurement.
{"formula": "Tl2ZnI4", "space_group": "P2_1", "property": "Raman spectrum", "method": {"name": "harmonic modes at Γ, from force constants by displacements in r²SCAN+rVV10, and Born charges and Raman tensors by perturbation theory in r²SCAN, with Placzek's formula for a powder's areas at 532 nm and 300 K, off resonance", "program": "The DFT code, with our own scripts for the modes, their symmetries and their areas", "known_error": "In our tests on 40 insulators, half of 110 measured Raman lines were met within 1.4%, and nine in ten within 7%; the line of largest area was the one that is measured strongest in 8 of 10 crystals (whose spectra we took from memory), and no efficiency was set against a measured one."}, "notes": ["Strongest means of largest area. Widths aren't calculated, and a narrow line may stand taller.", "Only a few kinds of bond are examined in naming a mode's motion, so it may also stretch others.", "The vibrations are calculated without spin–orbit coupling, which can shift them with such heavy atoms.", "Stability away from Γ wasn't calculated.", "The remaining notes are on the crystal's structure and ground state.", "Without spin–orbit coupling, the gap in r²SCAN+rVV10 of a halide of Tl or Pb is typically about 10% too narrow.", "With spin–orbit coupling a gap in r²SCAN+rVV10 is usually too narrow, so it needn't be nearer the real one than the gap without."], "structure": {"cell": {"a": 7.706, "b": 8.009, "c": 9.214, "beta": 107.61}, "sites": [["Tl", "2a", 0.2321, 0, 0.0566], ["Tl", "2a", 0.2506, 0.9899, 0.5647], ["Zn", "2a", 0.2159, 0.5452, 0.8005], ["I", "2a", 0.0243, 0.2712, 0.7487], ["I", "2a", 0.0345, 0.2799, 0.2679], ["I", "2a", 0.4044, 0.576, 0.0864], ["I", "2a", 0.4123, 0.5689, 0.615]], "relaxed_in": "r²SCAN+rVV10", "starting_structure": "a measured one from the Crystallography Open Database"}, "values": {"lines_allowed_by_symmetry": 39, "strongest_line_cm-1": 127, "strongest_line_percent_of_area": 36, "strongest_line_efficiency_1e-9_per_cm_per_sr": 610, "total_efficiency_1e-9_per_cm_per_sr": 1700, "lines": [{"frequency_cm-1": 23, "symmetry": "A", "area_percent_of_strongest": null, "kinetic_energy_and_motion": "Tl 63%, I 33%"}, {"frequency_cm-1": 25, "symmetry": "B", "area_percent_of_strongest": null, "kinetic_energy_and_motion": "Tl 87%"}, {"frequency_cm-1": 28, "symmetry": "A", "area_percent_of_strongest": null, "kinetic_energy_and_motion": "Tl 51%, I 47%"}, {"frequency_cm-1": 31, "symmetry": "B", "area_percent_of_strongest": null, "kinetic_energy_and_motion": "I 50%, Tl 40%"}, {"frequency_cm-1": 31, "symmetry": "A", "area_percent_of_strongest": null, "kinetic_energy_and_motion": "Tl 77%, I 21%"}, {"frequency_cm-1": 33, "symmetry": "A", "area_percent_of_strongest": null, "kinetic_energy_and_motion": "Tl 67%, I 31%"}, {"frequency_cm-1": 34, "symmetry": "B", "area_percent_of_strongest": null, "kinetic_energy_and_motion": "Tl 69%, I 28%"}, {"frequency_cm-1": 34, "symmetry": "A", "area_percent_of_strongest": null, "kinetic_energy_and_motion": "Tl 65%, I 31%"}, {"frequency_cm-1": 37, "symmetry": "A", "area_percent_of_strongest": null, "kinetic_energy_and_motion": "Tl 68%, I 25%"}, {"frequency_cm-1": 40, "symmetry": "B", "area_percent_of_strongest": null, "kinetic_energy_and_motion": "I 74%, Tl 26%; turns ZnI₄ groups"}, {"frequency_cm-1": 41, "symmetry": "A", "area_percent_of_strongest": null, "kinetic_energy_and_motion": "I 66%, Tl 33%"}, {"frequency_cm-1": 42, "symmetry": "B", "area_percent_of_strongest": null, "kinetic_energy_and_motion": "Tl 53%, I 41%"}, {"frequency_cm-1": 45, "symmetry": "B", "area_percent_of_strongest": null, "kinetic_energy_and_motion": "Tl 52%, I 46%"}, {"frequency_cm-1": 48, "symmetry": "B", "area_percent_of_strongest": null, "kinetic_energy_and_motion": "Tl 63%, I 30%"}, {"frequency_cm-1": 49, "symmetry": "A", "area_percent_of_strongest": null, "kinetic_energy_and_motion": "I 60%, Tl 22%, Zn 18%; shifts ZnI₄ groups"}, {"frequency_cm-1": 49, "symmetry": "B", "area_percent_of_strongest": null, "kinetic_energy_and_motion": "I 57%, Tl 33%"}, {"frequency_cm-1": 52, "symmetry": "A", "area_percent_of_strongest": 1, "kinetic_energy_and_motion": "I 55%, Tl 36%"}, {"frequency_cm-1": 53, "symmetry": "A", "area_percent_of_strongest": 2, "kinetic_energy_and_motion": "I 80%, Tl 18%; turns ZnI₄ groups"}, {"frequency_cm-1": 54, "symmetry": "A", "area_percent_of_strongest": 5, "kinetic_energy_and_motion": "I 75%, Tl 19%; turns ZnI₄ groups"}, {"frequency_cm-1": 55, "symmetry": "B", "area_percent_of_strongest": 3, "kinetic_energy_and_motion": "I 63%, Tl 31%"}, {"frequency_cm-1": 58, "symmetry": "A", "area_percent_of_strongest": 1, "kinetic_energy_and_motion": "I 97%; bends ZnI₄ groups"}, {"frequency_cm-1": 58, "symmetry": "B", "area_percent_of_strongest": 3, "kinetic_energy_and_motion": "I 72%, Tl 25%; turns ZnI₄ groups"}, {"frequency_cm-1": 61, "symmetry": "A", "area_percent_of_strongest": 10, "kinetic_energy_and_motion": "I 79%, Tl 19%"}, {"frequency_cm-1": 65, "symmetry": "B", "area_percent_of_strongest": 5, "kinetic_energy_and_motion": "I 90%; bends ZnI₄ groups"}, {"frequency_cm-1": 65, "symmetry": "B", "area_percent_of_strongest": 14, "kinetic_energy_and_motion": "I 90%; bends ZnI₄ groups"}, {"frequency_cm-1": 67, "symmetry": "A", "area_percent_of_strongest": 19, "kinetic_energy_and_motion": "I 84%; bends ZnI₄ groups"}, {"frequency_cm-1": 68, "symmetry": "B", "area_percent_of_strongest": 6, "kinetic_energy_and_motion": "I 87%; bends ZnI₄ groups"}, {"frequency_cm-1": 74, "symmetry": "B", "area_percent_of_strongest": 6, "kinetic_energy_and_motion": "I 76%, Tl 16%; bends ZnI₄ groups"}, {"frequency_cm-1": 80, "symmetry": "A", "area_percent_of_strongest": 31, "kinetic_energy_and_motion": "I 89%; bends ZnI₄ groups"}, {"frequency_cm-1": 82, "symmetry": "A", "area_percent_of_strongest": 52, "kinetic_energy_and_motion": "I 84%; bends ZnI₄ groups"}, {"frequency_cm-1": 87, "symmetry": "B", "area_percent_of_strongest": 2, "kinetic_energy_and_motion": "I 89%; bends ZnI₄ groups"}, {"frequency_cm-1": 127, "symmetry": "B", "area_percent_of_strongest": 6, "kinetic_energy_and_motion": "I 99%; stretches Zn–I symmetrically"}, {"frequency_cm-1": 127, "symmetry": "A", "area_percent_of_strongest": 100, "kinetic_energy_and_motion": "I 99%; stretches Zn–I symmetrically"}, {"frequency_cm-1": 165, "symmetry": "A", "area_percent_of_strongest": 1, "kinetic_energy_and_motion": "Zn 68%, I 32%; stretches Zn–I antisymmetrically"}, {"frequency_cm-1": 166, "symmetry": "B", "area_percent_of_strongest": 3, "kinetic_energy_and_motion": "Zn 68%, I 32%; stretches Zn–I antisymmetrically"}, {"frequency_cm-1": 176, "symmetry": "A", "area_percent_of_strongest": 5, "kinetic_energy_and_motion": "Zn 71%, I 29%; stretches Zn–I antisymmetrically"}, {"frequency_cm-1": 176, "symmetry": "B", "area_percent_of_strongest": "<1", "kinetic_energy_and_motion": "Zn 72%, I 28%; stretches Zn–I antisymmetrically"}, {"frequency_cm-1": 180, "symmetry": "A", "area_percent_of_strongest": 2, "kinetic_energy_and_motion": "Zn 69%, I 30%; stretches Zn–I antisymmetrically"}, {"frequency_cm-1": 182, "symmetry": "B", "area_percent_of_strongest": "<1", "kinetic_energy_and_motion": "Zn 68%, I 31%; stretches Zn–I antisymmetrically"}], "optical_modes_by_where_symmetry_allows_them": {"Raman and infrared": "20A + 19B"}, "mean_electronic_permittivity": 4.96}, "ground_state": {"method": "r²SCAN+rVV10", "program": "dft", "energy_above_hull_meV_per_atom": 1, "magnetic_order": "none"}, "notes_on_the_results": {"notes": ["Its lines under 50 cm⁻¹ aren't counted among the strongest, in the shares or in the efficiencies. They lie close to the laser's own line, and their areas go nearly as the inverse square of an unsure frequency. As calculated, and in percent of the strongest line above 50 cm⁻¹, those areas are 11 at 23, 9 at 25, 39 at 28, 89 at 31, 41 at 31, 39 at 33, 16 at 34, 81 at 34, 23 at 37, 18 at 40, 10 at 41, 5 at 42, 6 at 45, 9 at 48, 19 at 49 and 4 at 49 cm⁻¹.", "In the vibration at 127 cm⁻¹, with the largest move of an atom taken as 0.1 Å, the first-order changes of length include +0.07 to +0.12 Å for Zn–I (2.61 to 2.63 Å long, and changing most at 2.61).", "For the three strongest lines above 50 cm⁻¹, the sites with at least 15% of the kinetic energy are: I3 (29%), I4 (27%), I1 (22%) and I2 (22%) in the A line at 127 cm⁻¹; I2 (37%) and I1 (31%) in the A line at 82 cm⁻¹; I2 (30%), I4 (26%) and I1 (26%) in the A line at 80 cm⁻¹. An element's sites are numbered in the structure's order.", "Polar modes are given at their transverse frequencies, with only the Raman area that is scattered within about 15 cm⁻¹ of those. Their longitudinal and oblique waves scatter at other frequencies, up to 190 cm⁻¹, and are left out of the lines, the total and the shares."]}, "run_times": {"this_property": ["r²SCAN+rVV10 finite-difference Γ-point phonons with their ground state (14 atoms, 3×3×3 k-mesh): 3.5 min on 16 vCPUs (AMD EPYC).", "r²SCAN DFPT permittivity and Born charges with their ground state (14 atoms, 3×3×3 k-mesh, further k-points of its own for the field's response): 42 s on 16 vCPUs (AMD EPYC).", "r²SCAN DFPT Raman tensors and χ⁽²⁾ with their ground state (14 atoms, 2×2×2 k-mesh, 4×4×4 k-mesh for the density and further k-points of its own for the field's response): 3.8 min on 16 vCPUs (AMD EPYC).", "Together these used 2.1 vCPU-hours."]}}